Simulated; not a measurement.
{"formula": "LaMg2Ag2Sn2", "space_group": "R-3m", "property": "electric field gradients and quadrupole couplings", "method": {"name": "r²SCAN", "program": "dft", "known_error": "In our tests on 74 crystals, 83 quadrupole couplings of various elements lay typically 10% from the measured ones, and within 25% four times in five, though small ones can be far off."}, "notes": ["The gradients are for atoms at rest. Vzz is the tensor's principal value of largest size. A coupling is the size of eQVzz/h, for the isotope's tabulated quadrupole moment Q (Stone, IAEA, INDC(NDS)-0833, 2021).", "Spin–orbit coupling is left out, which can move the gradients at and beside Sn. In our tests it moved some heavy elements' by next to nothing, and Bi's in Bi₂Se₃ by over half."], "caution": "Some of these results are doubtful; see the notes after them.", "values": {"sites": {"La": {"Vzz_1e21_V_per_m2": 1.92, "asymmetry": 0.0, "Vzz_axis": "along c (towards a neighbouring Mg)", "isotope": "139La", "quadrupole_coupling_size_MHz": 9.56, "highest_NQR_line_MHz": 2.05}, "Mg": {"Vzz_1e21_V_per_m2": 0.44, "asymmetry": 0.0, "isotope": "25Mg", "quadrupole_coupling_size_MHz": 2.12, "highest_NQR_line_MHz": 0.637}, "Ag": {"Vzz_1e21_V_per_m2": 0.41, "asymmetry": 0.0}, "Sn": {"Vzz_1e21_V_per_m2": 3.37, "asymmetry": 0.0}}}, "structure": {"cell": {"a": 4.671, "c": 25.812}, "sites": [["La", "3a", 0, 0, 0], ["Mg", "6c", 0, 0, 0.139], ["Ag", "6c", 0, 0, 0.4421], ["Sn", "6c", 0, 0, 0.2589]], "relaxed_in": "r²SCAN", "starting_structure": "a calculated one from the Alexandria database"}, "ground_state": {"method": "r²SCAN", "program": "dft", "energy_above_hull_meV_per_atom": 14, "magnetic_order": "none"}, "notes_on_the_results": {"notes": ["At Mg, Ag and Sn, a coarser mesh of k-points may change the gradient by up to a quarter, or by 0.04 × 10²¹ V/m² where it is small."]}, "run_times": {"this_property": ["r²SCAN single point with electric field gradients (7 atoms, 2,916 k-points): 12 s on 16 vCPUs (AMD EPYC).", "r²SCAN single point with electric field gradients (7 atoms, 1,323 k-points): 24 s on 4 vCPUs (AMD EPYC).", "Together these used 4.8 vCPU-minutes."]}}